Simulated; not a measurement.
{"formula": "Sr3Al2SnO9", "space_group": "P-3m1", "property": "magnetic moments under pressure", "method": {"name": "r²SCAN, from cells of slightly less and more volume with the shape and atoms relaxed, at 0 K", "program": "dft", "known_error": "In our tests of r²SCAN on three strongly magnetic metals, the net moment's fall with pressure was within 12% of the measured one in two of them, but three times too small in YFe₂, and in 29 crystals whose d ln m/d ln V was 1 or more, another meta-GGA found no magnetic order in half, and typically differed by a factor of two in the rest."}, "notes": ["The values leave out spin–orbit coupling.", "The remaining notes are on the crystal's structure and ground state.", "r²SCAN can give a metal moments that are too large, or that the real one lacks, and can choose the wrong order."], "caution": "The crystal's structure or ground state is in some doubt; see the notes after the results.", "values": {"log_moment_slope_with_log_volume": 0.23, "hydrostatic_bulk_modulus_GPa": 164}, "structure": {"cell": {"a": 5.5, "c": 6.739}, "sites": [["Sr", "1a", 0, 0, 0], ["Sr", "2d", "1/3", "2/3", 0.3286], ["Al", "2d", "1/3", "2/3", 0.8381], ["Sn", "1b", 0, 0, 0.5], ["O", "3e", 0.5, 0, 0], ["O", "6i", 0.1723, 0.8277, 0.6769]], "relaxed_in": "r²SCAN", "starting_structure": "a calculated one from the Alexandria database"}, "ground_state": {"method": "r²SCAN", "program": "dft", "energy_above_hull_meV_per_atom": 90, "magnetic_order": "ferromagnetic"}, "notes_on_the_results": {"notes": ["With 2% less and more volume (steps of 0.02 in ln V), and the shape and atoms relaxed, in the same magnetic order, the pressure changes by +3.42 and −3.14 GPa, which is a bulk modulus of 164 GPa. Each 1% of volume changes a by 0.34% and c by 0.33%.", "The integral of the spin density's size, which is 0.15 μB per atom, changes by −0.48% when squeezed and by +0.45% when stretched, so d ln m/d ln V is 0.23. The net moment changes by −0.002 and +0.002 μB per formula unit.", "The remaining notes are on the crystal's structure and ground state.", "The ground state's Fermi level lies about 0.6 eV below a gap of about 4.3 eV, with 2 holes between them for every 15 atoms. The crystal's carriers and moments are those of holes in its anions' p bands. A functional without exact exchange spreads such holes too far, and so can a hybrid on the same symmetric structure. A real crystal would probably trap them, on single anions or in bonds between two, and not be a magnetic metal."]}, "run_times": {"this_property": ["r²SCAN relaxation in a fixed cell, 7 runs (15 atoms, 486 k-points, spin-polarised): from 13 s (3 steps) to 30 s (4 steps) on 16 vCPUs, summing to 2.4 min."]}}